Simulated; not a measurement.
{"formula": "Zn2PdO4", "space_group": "Imma", "property": "lattice thermal conductivity", "of": {"temperature_K": 300}, "method": {"name": "the phonons' Boltzmann equation with three-phonon, four-phonon and isotope scattering, and wave-like tunnelling between branches, on forces from r²SCAN", "program": "The DFT code, phono3py 4.13 and FourPhonon 1.3, with our own scripts for the force constants", "known_error": "In our test of r²SCAN near 300 K on 44 crystals that are bonded in three dimensions, it lay typically 13% above single crystals' measured values and 50% above polycrystals', and one in ten was off by a factor of 2."}, "notes": ["The conductivity is a mean over directions, for the perfect lattice as it is at 0 K, whether or not that survives to this temperature.", "The force constants were fitted to the forces in 100 randomly displaced supercells, without the long-range forces of Born charges, for which the crystal's gap in r²SCAN is too narrow.", "The strongest bonds set the cubic forces' share, which says little of a loosely held atom.", "The carriers' medians are weighted by the heat that each mode carries, and that of the free path needn't be the product of the other two. These medians follow whichever modes still carry the heat, so more scattering can raise them.", "Branches are counted from the lowest at each wavevector.", "The phonons' mesh has 630 wavevectors, and a listed mode's share of the heat is that of all its equivalent wavevectors together. The modes nearest Γ also stand for the longer waves that the mesh misses, so their shares, and those of the lowest frequencies, depend on the mesh.", "Tunnelling between branches is in the conductivity, and is left out of the shares of the heat and of the medians.", "The crystal is taken as perfectly ordered, and any mixing of its elements on one kind of site, as in a solid solution, would usually lower the conductivity, and greatly if their masses differ widely.", "An element's sites are numbered in the order in which the structure lists them.", "Wavevectors q are in the reciprocal axes of the conventional cell.", "The remaining notes are on the crystal's structure and ground state.", "The gap of an oxide of Zn, Cd, In or tetravalent Sn in r²SCAN is often half the real one."], "caution": "The crystal's structure or ground state is in some doubt; see the notes after the results.", "structure": {"cell": {"a": 5.881, "b": 6.044, "c": 8.653}, "sites": [["Zn", "4c", 0.25, 0.25, 0.25], ["Zn", "4e", 0, 0.25, 0.6475], ["Pd", "4a", 0, 0, 0], ["O", "8h", 0, 0.0176, 0.2315], ["O", "8i", 0.2284, 0.25, -0.0008]], "relaxed_in": "r²SCAN", "starting_structure": "a guess, made by putting other elements into another crystal's structure, and relaxing or resizing it with learned potentials"}, "values": {"conductivity_W_per_m_K": 16, "conductivity_by_axis_W_per_m_K": {"a": 13, "b": 21, "c": 15}, "isotopically_pure_conductivity_W_per_m_K": 17, "conductivity_in_100_nm_grains_W_per_m_K": 7.5, "conductivity_by_axis_within_one_100_nm_grain_W_per_m_K": {"a": 6.6, "b": 10, "c": 5.8}, "frequency_below_which_heat_is_carried_in_100_nm_grains_cm-1": {"50%": 83, "90%": 256}, "percent_of_heat_by_the_lowest_three_branches_in_100_nm_grains": 65, "lattice_thermal_diffusivity_mm2_per_s": 5.6, "isochoric_heat_capacity_MJ_per_m3_K": 2.91, "heat_carriers": {"median_free_path_nm": 150, "median_speed_km_per_s": 3.0, "median_lifetime_ps": 35, "percent_of_heat_capacity_that_carries_half_the_heat": 0.54}, "frequency_below_which_heat_is_carried_cm-1": {"50%": 56, "90%": 178}, "percent_of_heat_by_frequency_cm-1": {"0 to 50": 39, "50 to 100": 41, "100 to 150": 8, "150 to 200": 4, "200 to 250": 2, "250 to 300": 2, "over 300": 3}, "percent_of_heat_by_branch": {"1": 23, "2": 42, "3": 17, "4": 3, "5": 1, "6": 1, "7 to 42": 13}, "modes_that_carry_the_most_heat": [{"branch": 2, "at": "q = (0, 0, 1/5)", "equivalent_wavevectors": 2, "frequency_cm-1": 26, "speed_km_per_s": 3.3, "lifetime_ps": 440, "percent_of_heat": 5.1}, {"branch": 2, "at": "q = (0, 1/7, 0)", "equivalent_wavevectors": 2, "frequency_cm-1": 27, "speed_km_per_s": 3.4, "lifetime_ps": 330, "percent_of_heat": 4.2}, {"branch": 3, "at": "q = (0, 1/7, 0)", "equivalent_wavevectors": 2, "frequency_cm-1": 53, "speed_km_per_s": 6.6, "lifetime_ps": 63, "percent_of_heat": 3.0}, {"branch": 2, "at": "q = (1/9, 0, 1/5)", "equivalent_wavevectors": 4, "frequency_cm-1": 30, "speed_km_per_s": 3.0, "lifetime_ps": 180, "percent_of_heat": 2.7}, {"branch": 2, "at": "q = (1/9, 1/7, 1/5)", "equivalent_wavevectors": 8, "frequency_cm-1": 43, "speed_km_per_s": 3.4, "lifetime_ps": 75, "percent_of_heat": 2.6}, {"branch": 1, "at": "q = (1/9, 1/7, 0)", "equivalent_wavevectors": 4, "frequency_cm-1": 33, "speed_km_per_s": 3.2, "lifetime_ps": 120, "percent_of_heat": 2.2}, {"branch": 3, "at": "q = (1/9, 1/7, 0)", "equivalent_wavevectors": 4, "frequency_cm-1": 61, "speed_km_per_s": 6.0, "lifetime_ps": 35, "percent_of_heat": 2.2}, {"branch": 3, "at": "q = (0, 1/7, 1/5)", "equivalent_wavevectors": 4, "frequency_cm-1": 71, "speed_km_per_s": 6.2, "lifetime_ps": 30, "percent_of_heat": 2.0}], "heat_capacity_weighted_anharmonic_linewidth_percent_of_frequency": 1.5, "cubic_forces_at_classical_thermal_displacements_percent_of_harmonic": 16, "four_phonon_percent_of_heat_carrying_phonons_scattering": 6, "tunnelling_percent_of_conductivity": 2}, "ground_state": {"method": "r²SCAN", "program": "dft", "energy_above_hull_meV_per_atom": 19, "magnetic_order": "none"}, "notes_on_the_results": {"notes": ["The conductivity would be 7% higher without four-phonon scattering, and unchanged in the relaxation-time approximation.", "Our own correction for the longest sound waves, which phono3py's mesh samples poorly, gives 17% of the conductivity.", "The grains' walls are taken to scatter every phonon. The conductivity in grains includes 0.33 W/(m K) of tunnelling, which was calculated again with the walls' scattering added to the modes' widths. The values by axis within one grain include tunnelling.", "By the fitted force constants, the lowest optical mode at Γ is 98 cm⁻¹, with 85% of its kinetic energy on Zn (85% on Zn1) and 12% on Pd; and the lowest mode of the waves that double the cell, at q = (0, 1/2, 1/2), is 72 cm⁻¹, moving the atoms mostly along a, with 79% of its kinetic energy on Zn (70% on Zn1) and 16% on O (14% on O1). A mode can be low because its atoms are heavy, so these shares needn't show which atom is held most loosely.", "A separate calculation of its harmonic spectrum, by frozen waves, found no imaginary mode at its own wavevectors.", "The remaining notes are on the crystal's structure and ground state.", "The crystal lies 19 meV per atom above another structure of this formula, one from Alexandria in space group P4_122."]}, "run_times": {"this_property": ["Drawing of randomly displaced supercells: 2 s on 4 vCPUs (AMD EPYC).", "r²SCAN single point, 104 runs: from 14 s (42 atoms, 36 k-points) to 65 s (70 atoms, 4×4×4 k-mesh) on 16 vCPUs (AMD EPYC), summing to 48 min.", "phono3py and FourPhonon, phonon Boltzmann transport with three-phonon scattering and randomly sampled four-phonon processes, after a fit of force constants to given forces (14 atoms, 630 three-phonon q-points): 5.8 min on 16 vCPUs (AMD EPYC).", "Together these used 14 vCPU-hours."]}}